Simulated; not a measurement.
{"formula": "FrRu(SO4)2", "space_group": "C2/m", "property": "refractive index and optical absorption", "method": {"name": "r²SCAN by independent particles, moved to HSE06's gap, without excitons, local fields, phonons or spin–orbit coupling", "program": "dft", "known_error": "We have no test on magnets, and in our tests on 54 other crystals with direct gaps over 1.2 eV, it missed the refractive index measured below the gap by 3% on average."}, "notes": ["Spin–orbit coupling, which is left out, may change the gap and this spectrum.", "The onsets share the error of HSE06's gap. In our one test on a magnet of a 4d or 5d metal HSE06's gap was about 2 eV wider than the measured one, and in 44 magnetic insulators of 3d metals it missed by 0.7 eV on average.", "The remaining notes are on the crystal's structure and ground state.", "Nearly all the compounds of Fr from which the hull is built are copies of like elements' compounds, so a missing competing phase is likelier than usual.", "The magnetic orders were compared without spin–orbit coupling, which is strong on Ru, and can change which is lowest.", "r²SCAN can choose the wrong magnetic order, or give one to a crystal that really has none."], "caution": "Some of these results are doubtful; see the notes after them.", "structure": {"cell": {"a": 8.191, "b": 5.226, "c": 8.845, "beta": 96.39}, "sites": [["Fr", "2a", 0, 0, 0], ["Ru", "2c", 0, 0, 0.5], ["S", "4i", 0.3802, 0, 0.6738], ["O", "4i", 0.2535, 0, 0.5427], ["O", "4i", 0.3208, 0, 0.8221], ["O", "8j", 0.0098, 0.2699, 0.3359]], "relaxed_in": "r²SCAN", "starting_structure": "a guess, made by putting other elements into another crystal's structure, with its cell estimated from like compounds, by learned potentials and a fit to DFT's volumes"}, "values": {"refractive_index_at_long_wavelengths": 1.75, "electronic_permittivity": 3.06, "refractive_index_at_589_nm": 1.79, "refractive_index_at_589_nm_by_polarisation": {"at 20° from a": 1.72, "at 14° from c": 1.77, "along b": 1.88}, "birefringence_at_long_wavelengths": 0.113, "birefringence_at_589_nm": 0.161, "abbe_number": null, "onset_of_direct_absorption_at_1_per_μm_eV": 2.81, "onset_above_band_gap_eV": 0.41, "onset_of_direct_absorption_at_10_per_μm_eV": 3.48, "direct_absorption_at_589_nm_per_μm": 0, "efficiency_of_an_ideal_solar_cell_0.5_μm_thick_by_direct_absorption_percent": 3.1}, "ground_state": {"method": "r²SCAN", "program": "dft", "energy_above_hull_meV_per_atom": 0, "magnetic_order": "antiferromagnetic"}, "notes_on_the_results": {"notes": ["Every transition is moved up by 1.64 eV, which makes the least direct gap 2.40 eV, as in HSE06. That is also its band gap.", "The transition across r²SCAN's least direct gap is forbidden or nearly so: its Kane energy 2|p|²/m is under 0.01 eV. No transition at that point up to 3.0 eV higher has a mean Kane energy of 1 eV.", "Direct absorption that is under 1 per μm, but can still matter in a thick piece, begins at the least direct gap of 2.40 eV.", "Some polarisation reaches 1 per μm at 2.79 eV, but from 2.89 to 3.18 eV none does, and only at 4.70 eV do they all. The first polarisation lies at 19° from b and the last at 28° from c, 76° apart. In between, the strongest absorption falls back to 0.01 per μm, at 3.14 eV.", "Up to 9 eV, the mean ε₂, smoothed by 0.1 eV, has peaks of 1.6 at 3.5 eV, 2.0 at 5.0 eV, 2.4 at 6.6 eV and 2.1 at 8.6 eV.", "The mean index rises by 0.0425 from 656 to 486 nm, for an Abbe number of 18.6, which doesn't count, since the crystal absorbs at or near those wavelengths.", "Sunlight (AM1.5G) offers 7.6 mA/cm² above the band gap of 2.40 eV, of which a film 500 nm thick on a mirror, with no reflection at its front, absorbs 1.7. With only the radiative loss of a perfect absorber with that gap, a film's efficiency would be 3.1%. That is as uncertain as the absorption near the edge.", "The shift exceeds the gap that it corrects, so the strength of the absorption near the edge is uncertain. Where that absorption is strong, the index is uncertain too, even at long wavelengths. In a magnet one shift for all transitions is crude, and those within an ion's own shell, which colour many such crystals, are missing.", "A weaker band lies below the main absorption, and the onset at 1 per μm may be either's.", "The remaining notes are on the crystal's structure and ground state.", "Without a U, the gap in r²SCAN of a compound with moments on an open d shell can be several times too narrow."]}, "run_times": {"this_property": ["HSE06 single point with band energies (24 atoms, 16 k-points, bands at 4 k-points, spin-polarised): 76 s on 32 vCPUs (Intel Xeon).", "r²SCAN single point with independent-particle optics, 2 runs (24 atoms, 128 k-points, spin-polarised): 1.9 min (1 k-point for the optics, 42 empty bands) and 32 min (88 empty bands, k·p interpolation between the k-points) on 16 vCPUs.", "Together these used 9.8 vCPU-hours."]}}